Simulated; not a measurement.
{"formula": "NbPd7", "space_group": "I4/mmm", "property": "relaxed structure and formation energy", "method": {"name": "r²SCAN", "program": "dft", "known_error": "On alloys and other crystals with few anions or none in our tests, it missed measured formation enthalpies by 0.05 eV per atom and volumes by 1.5% on average. Its competing phases and elements may have used any of our builds. Put on one zero, their energies agreed within 0.13 meV per atom in nine of ten, but about one magnetic run in fifty ended in another state."}, "notes": ["A learned potential took the relaxation's first steps, and DFT finished it. No distortion of lower symmetry was looked for, except any that an order of spins or orbitals brings, so the crystal may be unstable against one.", "The hull is built from a list of measured and predicted phases of these elements, in the same method. Most of those were relaxed by a learned potential and then loosely by DFT, which in a few left the potential's cell as it was.", "In our tests the cohesive energies of 22 transition metals missed by 0.4 eV per atom on average, and a compound carries its elements' errors in proportion.", "The states at the Fermi level are averaged over about 0.1 eV.", "A label such as Pd1 counts that element's sites, in the structure's order.", "The formation energy is relative to bcc Nb and fcc Pd (ferromagnetic in r²SCAN, unlike the real metal; the moments lower that metal by about 10 meV per Pd atom).", "Our list of phases has no other structure of this formula, so none was compared."], "structure": {"cell": {"a": 3.952, "c": 15.49}, "sites": [["Nb", "2a", 0, 0, 0], ["Pd", "2b", 0, 0, 0.5], ["Pd", "4e", 0, 0, 0.2516], ["Pd", "8g", 0, 0.5, 0.1213]], "relaxed_in": "r²SCAN", "before_relaxation": {"source": "a calculated one from the Alexandria database", "space_group": "I4/mmm", "cell": {"a": 3.983, "c": 15.715}, "sites": [["Nb", "2a", 0, 0, 0], ["Pd", "2b", 0, 0, 0.5], ["Pd", "4e", 0, 0, 0.2518], ["Pd", "8g", 0, 0.5, 0.1214]]}}, "values": {"formation_energy_eV_per_atom": -0.291, "energy_above_hull_meV_per_atom": 22, "cohesive_energy_eV_per_atom": 4.68, "band_gap_eV": 0.0, "states_at_fermi_level_per_eV_per_atom": 0.41, "unenhanced_sommerfeld_coefficient_mJ_per_K2_per_mol_of_atoms": 0.96, "density_g_per_cm3": 11.5, "volume_Å3_per_atom": 15.12, "magnetic_order": "none", "dimensions_of_bonding": 3, "is_polar": false, "nearest_neighbours_Å": {"Nb–Pd": 2.73, "Pd–Pd": 2.73}, "neighbours": {"Nb": "12 Pd (8 at 2.73 and 4 at 2.79 Å) [cuboctahedron]", "Pd1": "8 Pd at 2.73 Å and 4 Nb at 2.79 Å [cuboctahedron]", "Pd2": "12 Pd (4 at 2.79, 4 at 2.80 and 4 at 2.82 Å) [cuboctahedron]", "Pd3": "2 Nb at 2.73 Å and 10 Pd (2 at 2.73, 6 at 2.79 and 2 at 2.82 Å) [cuboctahedron]"}, "shortest_distances_of_other_pairs_Å": {"Nb–Nb": 3.95}, "lowest_mixture_of_other_formulas": [{"formula": "NbPd8", "space_group": "I4/mmm", "share_of_atoms": 0.75, "formation_energy_eV_per_atom": -0.299, "structure_is_from": "OQMD"}, {"formula": "NbPd5", "space_group": "Cmmm", "share_of_atoms": 0.25, "formation_energy_eV_per_atom": -0.357, "structure_is_from": "Alexandria"}], "energy_above_that_mixture_meV_per_atom": 22}, "notes_on_the_results": {"notes": ["The relaxed crystal is itself among the listed phases, one from Alexandria.", "No lower state came from starting with parallel or opposed spins."]}, "run_times": {"relaxation_and_ground_state": ["The learned potential PET-MAD, first guess at the structure, which DFT may not use (8 atoms): 13 s on 4 vCPUs (AMD EPYC).", "r²SCAN single point, 12 runs: from 5 s (8 atoms, 243 k-points, light settings) to 41 s (16 atoms, 196 k-points, spin-polarised, light settings) on 4 vCPUs (AMD EPYC), summing to 3.0 min.", "r²SCAN single point, 2 runs (16 atoms, spin-polarised, light settings): 15 s (200 k-points) and 27 s (288 k-points) on 16 vCPUs (AMD EPYC).", "r²SCAN relaxation (8 atoms, 400 k-points, 6 steps): 17 s on 4 vCPUs (AMD EPYC).", "r²SCAN single point with band energies (8 atoms, 400 k-points, bands at 172 k-points): 22 s on 4 vCPUs (AMD EPYC).", "Together these used 27 vCPU-minutes."]}}